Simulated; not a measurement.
{"formula": "Sb2Te3", "space_group": "P-3m1", "property": "orbital make-up of the electronic states", "method": {"name": "r²SCAN+rVV10, with Löwdin's projections of the states", "program": "our DFT code", "known_error": "In our tests on 61 crystals, our DFT code and VASP agreed within 0.05 eV on a centre and 1 point on a share nine times in ten, but another choice of orbitals often changes a share by 10 to 60% of itself, and typically moves a centre by 0.1 eV, or by 0.3 for an early metal's d and 0.7 for a metal's p."}, "notes": ["Our DFT code projects the states on free atoms' orbitals, made orthogonal by Löwdin's method, and our own script averages over energy, so counts and shares are approximate.", "A shell's centre is the mean energy of the middle 80% of its filled states, over all its element's atoms, and its marks are the means around their 10% and 90% points. Its count includes its share of the bonds, so a formally empty shell has one too.", "Energies are from the valence-band top, and states are counted down to −17 eV. A shell may have gaps between its marks, so its centre is a mean and needn't be a level. Weight in a distant band can pull a mark far out, and the centre too.", "The shares of the highest filled and the lowest empty state are means over any states that are degenerate with them. Those within 0.3 eV can differ, since a flatter band nearby can outweigh that state.", "The rest of the states lies in shells that aren't named, such as most elements' outer s, or in no orbital, as between the atoms.", "These states are calculated without spin–orbit coupling, which would split Sb 5p and Te 5p, and could mix or swap the make-up of the band edges.", "The remaining notes are on the crystal's structure and ground state.", "Without spin–orbit coupling, a narrow gap in r²SCAN+rVV10 of a compound of Sb, Te, Hg or Tl can be too wide as well as too narrow.", "With spin–orbit coupling a gap in r²SCAN+rVV10 is usually too narrow, so it needn't be nearer the real one than the gap without."], "values": {"filled_shells": {"Sb 5s": {"electrons_per_atom": 1.9, "centre_eV": -9.17, "lower_mark_eV": -12.7, "upper_mark_eV": -2.2}, "Sb 5p": {"electrons_per_atom": 2.7, "centre_eV": null, "lower_mark_eV": null, "upper_mark_eV": -2.2}, "Te 5s": {"electrons_per_atom": 1.9, "centre_eV": -11.37, "lower_mark_eV": -12.8, "upper_mark_eV": -7.2}, "Te 5p": {"electrons_per_atom": 4.3, "centre_eV": -2.85, "lower_mark_eV": -6.1, "upper_mark_eV": -0.9}}, "shares_within_0.3_eV_of_the_valence_band_top_percent": {"Te 5p": 71, "Sb 5s": 15, "Sb 5p": 9, "Te 5s": 2, "the rest": 3}, "shares_within_0.3_eV_of_the_conduction_band_bottom_percent": {"Sb 5p": 62, "Te 5p": 27, "Te 5s": 5, "Sb 5s": 1, "the rest": 4}, "shares_of_the_highest_filled_state_percent": {"Te 5p": 74, "Sb 5s": 21, "the rest": 5}, "shares_of_the_lowest_empty_state_percent": {"Sb 5p": 72, "Te 5p": 14, "Te 5s": 10, "Sb 5s": 1, "the rest": 3}}, "structure": {"cell": {"a": 4.267, "c": 10.584}, "sites": [["Sb", "2d", "1/3", "2/3", 0.1876], ["Te", "1a", 0, 0, 0], ["Te", "2d", "1/3", "2/3", 0.6514]], "relaxed_in": "r²SCAN+rVV10", "starting_structure": "a calculated one from the Open Quantum Materials Database"}, "ground_state": {"method": "r²SCAN+rVV10", "program": "our DFT code", "energy_above_hull_meV_per_atom": 0, "magnetic_order": "none"}, "notes_on_the_results": {"notes": ["Part of Sb 5p lies far down, among the s bands, which pull its lower mark down to −9.7 eV, and can pull its centre too, which comes out at −4.17 eV, so neither is given as a value."]}, "run_times": {"this_property": ["Our DFT code, r²SCAN+rVV10 single point with density of states (5 atoms, 192 k-points, 1,350-point k-mesh for the density of states): 9 s on 16 vCPUs (AMD EPYC)."]}}